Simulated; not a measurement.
{"formula": "InP", "space_group": "F-43m", "property": "a dopant's or impurity's charge states, levels and formation energy", "of": {"defect": "interstitial Co"}, "series": ["Guests between the atoms in InP (F-43m)", "Co between the atoms in different crystals"], "results": {"r²SCAN+rVV10": {"method": {"name": "r²SCAN+rVV10 supercell at one k-point, searched from several starting structures in PBEsol, corrected for its size, and set against HSE06's band edges, with the energies of the states that are stable or nearly so from a larger supercell of 128 atoms at four k-points", "program": "VASP 6.6.1 for the supercells and the alignment of the band edges, and our DFT code for the host's permittivities, gap in HSE06 and competing phases, with our own scripts for the search, the relaxations and the size correction", "known_error": "As it's run here, against 10 measured levels of interstitials (all in Si or Ge), this method was 0.08 eV off on average, or 7% of the gap (18% at worst), where guessing mid-gap is 27% off. Any that it didn't find in the gap (2) count as at its edge. That passed our mark. The tests of the method as it's run here weren't blind: the calculation, and our rules for which values count, were refined after results on those cases had been seen, though nothing was fitted to them. Formation energies were checked only for 8 interstitial 3d metals in Si, and were 0.43 eV (16%) from measured ones on average, and mostly too low.", "formation_energies": "They are VASP's, all lowered by 0.04 eV, which is our DFT code's difference from it on single points at a charge of +1, each with its own elements. That is because VASP's PAW files here are lighter."}, "values": {"host_band_gap_in_HSE06_eV": 1.42, "stable_charges": [2, 1, 0], "further_charges_may_be_stable": true, "transition_levels": [{"charges": "+2/+1", "above_valence_band_eV": 0.24, "below_conduction_band_eV": 1.18}, {"charges": "+1/0", "above_valence_band_eV": null, "below_conduction_band_eV": null}], "formation_energy_with_fermi_level_at_valence_band_top_eV": {"+2": 1.04, "+1": 1.28, "0": null}, "formation_energy_with_fermi_level_in_mid_gap_eV": 1.98, "growth_for_these_energies": {"favours_the_defect": "most", "chemical_potentials_from_elements_at_0_K_eV": {"Co": -0.38}, "in_equilibrium_with": ["elemental In", "solid CoP from the Materials Project"]}, "unpaired_electrons": {"+2": 3, "+1": 2}}, "bader_charges": {"method": "Bader's partition of r²SCAN+rVV10's density in our DFT code, on VASP's structures and spins, in units of e. They are usually much smaller than formal charges.", "by_the_cell's_charge": {"+2": {"guest": 0.63, "nearest_neighbours": [{"element": "P", "count": 4, "mean_charge": -1.02, "in_the_perfect_crystal": -0.97}]}, "+1": {"guest": 0.38, "nearest_neighbours": [{"element": "In", "count": 3, "mean_charge": 0.96, "in_the_perfect_crystal": 0.97}, {"element": "P", "count": 3, "mean_charge": -1.01, "in_the_perfect_crystal": -0.97}]}}}, "second_code": {"method": "Our DFT code repeated the stable states in r²SCAN+rVV10 as single points on VASP's structures and spins, with its own PAW files and its own energies of the elements. It then searched each for a lower electronic state, with the spin free and the atoms held. The structures, the band edges, any change in a larger supercell and any hydrogen-like estimate are taken from the first calculation, so those aren't checked.", "levels_above_valence_band": {"(+2/+1)": {"VASP_eV": 0.24, "dft_eV": 0.24, "difference_as_percent_of_the_gap": 0.0}}, "formation_energy_from_the_elements_in_mid_gap": {"VASP_eV": 1.65, "dft_eV": 1.61, "difference_as_percent": -2.2}, "search_by_charge": {"+2": "It found no state more than 0.05 eV lower.", "+1": "It found no state more than 0.05 eV lower."}}}, "HSE06": {"method": {"name": "HSE06 supercell at one k-point, with the atoms relaxed from where r²SCAN+rVV10 left them after a search in PBEsol, and also from where the other hybrid did, and corrected for its size, with r²SCAN+rVV10's changes of energy in a larger supercell of 128 atoms at four k-points", "program": "Our DFT code, after the semilocal runs in VASP 6.6.1, with our own scripts for the search, the relaxations and the size correction", "known_error": "As it's run here, against 9 measured levels of interstitials (all in Si or Ge), this method was 0.13 eV off on average, or 12% of the gap (28% at worst), where guessing mid-gap is 26% off. Any that it didn't find in the gap (2) count as at its edge. That missed our pass mark, since it lacked over a fifth of the levels. It gave no value for 1 more. The tests of the method as it's run here weren't blind: the calculation, and our rules for which values count, were refined after results on those cases had been seen, though nothing was fitted to them."}, "values": {"host_band_gap_eV": 1.41, "stable_charges": [2, 1, 0], "further_charges_may_be_stable": true, "transition_levels": [{"charges": "+2/+1", "above_valence_band_eV": 0.33, "below_conduction_band_eV": 1.09}, {"charges": "+1/0", "above_valence_band_eV": null, "below_conduction_band_eV": null}], "capture_of_a_carrier": {"charge_before": 2, "captures": "electron", "zero_phonon_line_eV": 1.09, "relaxation_energy_eV": 0.17, "mean_phonon_energy_meV": 32, "huang_rhys_factor": 5.4, "classical_barrier_to_nonradiative_capture_eV": 1.22, "emission_peak_if_radiative_eV": 0.91, "emission_width_at_300_K_eV": 0.23}}}, "DD-RSH-CAM": {"method": {"name": "DD-RSH-CAM supercell at one k-point, with the atoms relaxed from where r²SCAN+rVV10 left them after a search in PBEsol, and also from where the other hybrid did, and corrected for its size, with r²SCAN+rVV10's changes of energy in a larger supercell of 128 atoms at four k-points", "program": "Our DFT code, after the semilocal runs in VASP 6.6.1, with our own scripts for the search, the relaxations and the size correction", "known_error": "As it's run here, against 9 measured levels of interstitials (all in Si or Ge), this method was 0.23 eV off on average, or 20% of the gap (54% at worst), and mostly too high, where guessing mid-gap is 26% off. Any that it didn't find in the gap (2) count as at its edge. That missed our pass mark, since it lacked over a fifth of the levels. It gave no value for 1 more. The tests of the method as it's run here weren't blind: the calculation, and our rules for which values count, were refined after results on those cases had been seen, though nothing was fitted to them."}, "values": {"host_band_gap_eV": 1.45, "stable_charges": [2, 1, 0], "further_charges_may_be_stable": true, "transition_levels": [{"charges": "+2/+1", "above_valence_band_eV": 1.21, "below_conduction_band_eV": 0.24}, {"charges": "+1/0", "above_valence_band_eV": null, "below_conduction_band_eV": null}]}}}, "formation_energy_from_the_elements_in_mid_gap": {"about": "The guest comes from its element at 0 K, and any atom that it replaces returns to its own, so no compound limits their chemical potentials. The Fermi level is in the middle of HSE06's gap, and each method has its own lowest charge there. The elements have r²SCAN's structures and magnetic orders in each method, but for weak moments and moves worth under 0.05 eV, and any change that r²SCAN found in a larger supercell is added in each. Unless it's noted otherwise, the r²SCAN and rev-vdW-DF2 values are VASP's, shifted by our DFT code's difference from it on single points in r²SCAN. The HSE06 value comes from the same code and supercells as its levels, with no dispersion forces. The rev-vdW-DF2 value comes from single points in VASP on r²SCAN's structures and spins, at each charge within 0.5 eV of the lowest in r²SCAN. HSE06's and rev-vdW-DF2's formation energies haven't been checked against measurements.", "r²SCAN+rVV10": {"program": "VASP, shifted towards our DFT code", "charge": 1, "energy_eV": 1.61}, "HSE06": {"no_value": "It isn't settled in this method."}, "rev-vdW-DF2": {"program": "VASP, shifted towards our DFT code", "charge": 1, "energy_eV": 2.03}, "agreement": {"on_the_sign": "they agree", "spread_eV": 0.42, "spread_as_percent_of_the_mean_size": 23}}, "explaining_quantities": {"about": "These are for the first supercell, and the charges that came out stable, except those whose energy is only an estimate. Each functional relaxes from the last one's structure, and stops once it's predicted to gain under 8 meV more (16 in r²SCAN, after its first step), so distances may be a few hundredths of an Å off its own minimum, or still the last one's. One k-point can split bonds that should be equal, by as much as 6% for a soft centre in a narrow gap, and so a splitting of that size doesn't show a real distortion. A guest's move off its site may be false too. Orbitals are Kohn–Sham ones at the supercell's one k-point, which misses the band edges, and count from that functional's own valence-band top with no correction for the cell's charge, so they aren't transition levels. The nearest atoms needn't all be bonded.", "host_band_edges_on_r²SCAN+rVV10's_structure_with_the_mean_potentials_aligned": {"r²SCAN+rVV10": {"valence_band_top_eV": 0.0, "conduction_band_bottom_eV": 1.06}, "HSE06": {"valence_band_top_eV": -0.24, "conduction_band_bottom_eV": 1.18}}, "host_static_permittivity_in_r²SCAN_principal_values": [12.5, 12.5, 12.5], "r²SCAN+rVV10": {"moments_and_shares": "within VASP's atomic spheres", "by_charge": {"+2": {"nearest_atoms_Å": {"P": [2.43, 2.43, 2.46, 2.51], "In": [3.0, 3.03]}, "largest_move_of_a_host_atom_Å": 0.14, "the_cell's_moment_μB": 3, "moment_on_the_guest_μB": 2.19, "highest_filled_orbital": {"eV": -0.12, "percent_on_the_guest": 4}, "lowest_empty_orbital": {"eV": 0.6, "percent_on_the_guest": 68}}, "+1": {"nearest_atoms_Å": {"P": [2.3, 2.32, 2.4], "In": [2.74, 2.74, 2.74]}, "largest_move_of_a_host_atom_Å": 0.2, "the_cell's_moment_μB": 2, "moment_on_the_guest_μB": 1.79, "highest_filled_orbital": {"eV": -0.08, "percent_on_the_guest": 36}, "lowest_empty_orbital": {"eV": 1.42, "percent_on_the_guest": 86}}}}, "HSE06": {"moments_and_shares": "Hirshfeld's and Voronoi's, in our DFT code", "by_charge": {"+2": {"nearest_atoms_Å": {"P": [2.44, 2.45, 2.48, 2.53], "In": [3.02, 3.05, 3.05]}, "largest_move_of_a_host_atom_Å": 0.14, "the_cell's_moment_μB": 3, "moment_on_the_guest_μB": 2.43, "highest_filled_orbital": {"eV": -0.19, "percent_on_the_guest": 1}, "lowest_empty_orbital": {"eV": 1.53, "percent_on_the_guest": 57}}, "+1": {"nearest_atoms_Å": {"P": [2.37, 2.38, 2.47], "In": [2.75, 2.76, 2.76]}, "largest_move_of_a_host_atom_Å": 0.18, "the_cell's_moment_μB": 2, "moment_on_the_guest_μB": 1.88, "highest_filled_orbital": {"eV": -0.16, "percent_on_the_guest": 2}, "lowest_empty_orbital": {"eV": 2.41, "percent_on_the_guest": 12}}}}, "DD-RSH-CAM": {"moments_and_shares": "Hirshfeld's and Voronoi's, in our DFT code", "by_charge": {"+2": {"nearest_atoms_Å": {"P": [2.47, 2.48, 2.5, 2.55], "In": [3.03, 3.06, 3.06]}, "largest_move_of_a_host_atom_Å": 0.14, "the_cell's_moment_μB": 3, "moment_on_the_guest_μB": 2.73, "highest_filled_orbital": {"eV": -0.2, "percent_on_the_guest": 0}, "lowest_empty_orbital": {"eV": 2.15, "percent_on_the_guest": 16}}, "+1": {"nearest_atoms_Å": {"P": [2.47, 2.48, 2.58, 2.63], "In": [2.94, 2.97, 2.97, 3.07, 3.07]}, "largest_move_of_a_host_atom_Å": 0.1, "the_cell's_moment_μB": 2, "moment_on_the_guest_μB": 1.97, "highest_filled_orbital": {"eV": -0.14, "percent_on_the_guest": 6}, "lowest_empty_orbital": {"eV": 2.46, "percent_on_the_guest": 12}}}}}, "structure": {"host": {"relaxed_in": "r²SCAN+rVV10", "relaxed_by": "our DFT code", "cell": {"a": 5.886}, "sites": [["In", "4a", 0, 0, 0], ["P", "4c", 0.25, 0.25, 0.25]], "starting_structure": "a measured one from the Crystallography Open Database"}, "defect_in_r²SCAN+rVV10": {"supercell_vectors_Å": [[-8.829, 0.0, 8.829], [0.0, 8.829, 8.829], [-8.829, 8.829, 0.0]], "the_16_nearest_atoms_from_the_guest_by_charge_Å": {"+2": [["P", 1.47, 1.34, -1.39], ["P", -1.39, 1.34, 1.48], ["P", -1.37, -1.51, -1.37], ["P", 1.44, -1.47, 1.44], ["In", 0.03, 3.0, 0.04], ["In", -3.03, -0.07, 0.05], ["In", 0.04, -0.07, -3.04], ["In", 3.11, -0.06, 0.04], ["In", 0.04, -0.06, 3.12], ["In", 0.03, -3.14, 0.04], ["P", -1.46, 4.35, -1.45], ["P", -4.39, 1.41, -1.45], ["P", -1.46, 1.41, -4.39], ["P", 1.53, 4.34, 1.53], ["P", -4.39, -1.58, 1.53], ["P", 1.53, -1.58, -4.4]], "+1": [["P", 0.99, -0.98, 1.83], ["P", -1.84, -0.99, -0.99], ["P", 1.03, 1.92, -1.02], ["In", -0.39, 0.47, -2.67], ["In", -0.43, -2.67, 0.42], ["In", 2.67, 0.48, 0.38], ["P", -1.92, 2.0, 1.91], ["In", -0.46, 0.51, 3.36], ["In", -3.37, 0.51, 0.45], ["In", -0.44, 3.46, 0.43], ["P", 1.08, -4.0, -1.08], ["P", 1.09, -1.03, -4.03], ["P", 4.04, -1.03, -1.09], ["In", 2.53, -2.49, -2.53], ["P", -1.92, -4.01, 1.92], ["P", -1.91, 1.95, -4.01]]}}}, "notes": {"on all the methods": ["Charges from +3 to −1 were calculated, in a supercell of 54 atoms whose images lie 12.5 Å apart. There, at one mean-value k-point, away from Γ, VASP relaxed 83 defect structures with PBEsol, and then, with r²SCAN+rVV10, the best at each charge that the defect held. A relaxation stops, often at its first step in the second functional, once it is predicted to gain under 4 meV more in the first or 8 meV in the second (16 after its first step), and that gain is counted. One that runs out of steps may have up to 50 meV left. The size correction (after Kumagai and Oba) uses a static permittivity of 12.5. Of the structures in PBEsol, 48 began from random places, at charges of +2, +1, 0 and −1. Where PBEsol left other forms near the best there, the lowest few were relaxed in r²SCAN+rVV10 too. Last, six in PBEsol began from the best structure of a nearby charge. That stage found no clearly lower state that is counted. Since the first supercell's size can decide between close structures, two more of them, at a charge of +1, were relaxed in r²SCAN+rVV10 in a larger one too. No clearly lower state came of that.", "Only its likeliest places and some random ones were calculated, so a lower one may have been missed.", "A guest that takes a host atom's site, and leaves that atom between the others, can count as this defect too, but the search often misses such forms. The values aren't compared with those of the two as separate defects, which may cost less.", "Only the nearest neighbours are listed, so longer bonds may be left out.", "Every value leaves out spin–orbit coupling, which in r²SCAN+rVV10 narrows the host's gap by 0.03 eV (3%).", "The host was relaxed with its symmetry kept. On a coarser k-mesh that both codes took, VASP's gap with the supercell's PAW files differs from our DFT code's in HSE06 by −0.004 eV (−0.2%), and in DD-RSH-CAM by −0.016 eV (−1.1%).", "DD-RSH-CAM's share of exact exchange comes from the electronic permittivity in r²SCAN, and wasn't made self-consistent. Fitted to the screening in the random-phase approximation on r²SCAN's bands, its inverse range is 1.20 Å⁻¹.", "The search can still miss a lower structure. In 91 settled defects of a random sample, twelve further random starting structures at each charge that they held lowered the least energy at some Fermi level by over 0.1 eV in 11, in r²SCAN's first supercell. The median of those falls was 0.4 eV (17% of the gap), and the largest 1.9 eV. Counting unstable charges too, 27 of 424 states fell by over 0.1 eV. This record's values include no such further random structures.", "To scale any error here, 0.1 eV is 7.1% of this crystal's gap in HSE06. The tests and other runs of ours that the methods' notes cite mostly used earlier builds of the programs."], "on r²SCAN+rVV10": ["Aligned by the mean electrostatic potential, HSE06's valence-band top lies 0.24 eV below r²SCAN+rVV10's, and its conduction-band bottom 0.12 eV above r²SCAN+rVV10's, whose gap is 1.06 eV with the supercell's settings. Unless it is said below, a deep level stays put while those edges move, so its depth changes by that edge's shift.", "With r²SCAN+rVV10, VASP also relaxed the states that are stable or nearly so in a larger supercell, of 128 atoms whose images lie 16.6 Å apart, and corrected them likewise. That changed their energies by −0.05 eV at +2, +0.03 eV at +1 and +0.12 eV at 0. In that cell they and the perfect crystal were last relaxed with four k-points in place of one, which by itself changed their energies by up to 0.07 eV. The results include those changes, while the structures and the relaxation that follows a capture are the first cell's. Any other charge takes the change of the nearest one that was repeated. Counting from the valence-band top, the first cell alone gave (+2/+1) at 0.16 eV; (+1/0) at 1.38 eV.", "The level (+1/0) isn't given: a further electron may well be held like the one before it, but this method can't show how deeply. It isn't known whether the defect can turn negative.", "At a charge of +2, with three unpaired electrons and 83% of the atoms' spin on one Co, it has 4 P at 2.43 to 2.51 Å. At a charge of +1, with two unpaired electrons and 95% of the atoms' spin on one Co, it has 3 P at 2.30 to 2.40 Å and 3 In at 2.74 Å.", "From its element at 0 K, whatever else that would form, it costs 0.38 eV less.", "The atoms then move, by 4.6 amu^½ Å in mass-weighted distance, and give 0.23 eV to phonons, so the emission peaks at 0.94 eV. Of that relaxation, 0.03 eV is the correction for the cell's size, mostly for the ions' polarisation beyond it. The motion and its forces are only those within the cell. By the forces that set off that motion, the phonons' mean energy is 25 meV, and so the Huang–Rhys factor is 9.4. That makes the band 0.18 eV wide at half its height in the cold, and 0.27 eV at 300 K. The two states' parabolas cross 0.95 eV up, which is the classical barrier to capture without light. Any error in HSE06's gap passes into these energies. Stiff modes rule the phonons' mean energy, so the Huang–Rhys factor is a lower bound. This isn't the light of a transition within Co's own d or f shells, which wasn't calculated. In our tests of an earlier version of this method in GaN, emission peaks were 0.15 to 0.9 eV too low, or 4 to 26% of its gap. This capture's relaxation rests on one k-point in the first supercell, and has no usable check on more. ", "Where Co has a partly filled d or f shell, its levels are less sure, since r²SCAN misplaces such a shell. That near the valence-band top, and at so high a charge, (+2/+1) may not lie in the gap at all, given the error of the correction for the cell's size.", "These further numbers aren't settled. By r²SCAN+rVV10's own states, at +3, +2, +1, 0 and −1, (+1/0) lies 0.05 eV inside the conduction band.", "These numbers aren't settled, and are only for information. With the Fermi level at the valence-band top, the formation energy came out at 2.68 eV or less at a charge of 0. A bound isn't a run's energy, but that of the next charge with a weakly bound carrier added.", "With the Fermi level at the valence-band top, the formation energy is 4.60 eV at a charge of −1. By these runs that charge is never stable, and in a larger cell the defect may not keep it.", "At a charge of +3, where it isn't stable, the last carriers may be the band's own, which only so small a cell holds near the defect. The level (+2/+1) lies inside r²SCAN's own valence band, and would leave the gap if it moved with that edge to HSE06's.", "The chemical potentials rest on energies at 0 K in r²SCAN+rVV10, by our DFT code, of the elements, the host and any competing phases, each relaxed within its symmetry and searched for lower magnetic states in small cells. Those phases were picked from lists of known and predicted crystals by earlier calculations and learned potentials' estimates, so one may have been missed. Unmeasured cells that seem to be only the host with a little of the guest weren't counted."], "on HSE06": ["Our DFT code then relaxed the perfect cell and six of the defect's structures in HSE06, on the same lattice but without dispersion forces. The perfect cell's atoms hardly moved. The valence-band top is the perfect cell's highest level, moved by HSE06's step from its k-point to the true top, and the gap of 1.4 eV is HSE06's by our DFT code.", "At each structure's end our DFT code searched for a lower electronic state, with the net spin free. The atoms were held in that search, so it can miss a state that is lower only once they have moved. For the states that count it found none more than 0.03 eV lower.", "At a charge of +1 the defect was also relaxed from the structure and spin that it has in DD-RSH-CAM, which gave no clearly lower state that it holds tightly.", "With r²SCAN+rVV10, VASP also relaxed the states that are stable or nearly so in a larger supercell, of 128 atoms whose images lie 16.6 Å apart, and corrected them likewise. That changed their energies by −0.05 eV at +2, +0.03 eV at +1 and +0.12 eV at 0. In that cell they and the perfect crystal were last relaxed with four k-points in place of one, which by itself changed their energies by up to 0.07 eV. HSE06 wasn't run in that cell, and its energies at those charges are given the same changes. Any other charge takes the change of the nearest one that was repeated.", "As the Fermi level rises through the gap, the defect's charge goes from +2 to +1, then 0. (+2/+1) lies 0.33 eV above the valence-band top and 1.09 eV below the conduction-band bottom. (+1/0) isn't settled: at a charge of 0, a further electron may well be held like the one before it, but this method can't show by how much. It isn't known whether the defect can turn negative.", "Counting from the valence-band top, the study from r²SCAN+rVV10's energies, in the same gap, has (+2/+1) at 0.24 eV; (+1/0) not settled.", "At a charge of +2, with three unpaired electrons and 81% of the atoms' spin on one Co, it has 4 P at 2.44 to 2.53 Å. At a charge of +1, with two unpaired electrons and 93% of the atoms' spin on one Co, it has 3 P at 2.37 to 2.47 Å and 3 In at 2.76 Å.", "In HSE06 some of the charge is in a band at a charge of +3, so that state is left out.", "The defect's own relaxation in HSE06 gained 0.02 eV at +2, 0.06 eV at +1, 0.07 eV at 0 and 0.01 eV at −1.", "At a charge of +2 the defect can capture an electron from the conduction-band bottom, which frees 1.09 eV. The atoms then move, by 2.4 amu^½ Å in mass-weighted distance, and give 0.17 eV to phonons, so the emission peaks at 0.91 eV. Of that relaxation, 0.03 eV is the correction for the cell's size, mostly for the ions' polarisation beyond it. The motion and its forces are only those within the cell. By the forces that set off that motion, the phonons' mean energy is 32 meV, and so the Huang–Rhys factor is 5.4. That makes the band 0.17 eV wide at half its height in the cold, and 0.23 eV at 300 K. The two states' parabolas cross 1.2 eV up, which is the classical barrier to capture without light. Any error in HSE06's gap passes into these energies. Stiff modes rule the phonons' mean energy, so the Huang–Rhys factor is a lower bound. This isn't the light of a transition within Co's own d or f shells, which wasn't calculated. This hybrid's light, as it's calculated here, wasn't checked against measurement. This capture's relaxation rests on one k-point in the first supercell, and has no usable check on more. ", "Where Co has a partly filled d or f shell, its levels are less sure, since its starting structures and spins come from semilocal functionals, and a hybrid too can misplace such a shell.", "These further numbers aren't settled. By HSE06's own states, at +3, +2, +1, 0 and −1, (+1/0) lies 0.47 eV inside the conduction band."], "on DD-RSH-CAM": ["Our DFT code then relaxed the perfect cell and six of the defect's structures in DD-RSH-CAM, on the same lattice but without dispersion forces. The perfect cell's atoms hardly moved. The valence-band top is the perfect cell's highest level, moved by DD-RSH-CAM's step from its k-point to the true top, and the gap of 1.5 eV is DD-RSH-CAM's by our DFT code. DD-RSH-CAM's share of exact exchange falls from 100% at short range to 10% at long range, which is the inverse of the crystal's electronic permittivity, and is half way between at 0.4 Å.", "At each structure's end our DFT code searched for a lower electronic state, with the net spin free. The atoms were held in that search, so it can miss a state that is lower only once they have moved. At a charge of −1 the state that counts is that search's, with opposed moments and no net spin, and lies 1.95 eV below the state with no net spin from which the search began, which is part of its gain on relaxing.", "At a charge of +1 the defect was also relaxed from the structure and spin that it has in HSE06, which gave no clearly lower state that it holds tightly.", "With r²SCAN+rVV10, VASP also relaxed the states that are stable or nearly so in a larger supercell, of 128 atoms whose images lie 16.6 Å apart, and corrected them likewise. That changed their energies by −0.05 eV at +2, +0.03 eV at +1 and +0.12 eV at 0. In that cell they and the perfect crystal were last relaxed with four k-points in place of one, which by itself changed their energies by up to 0.07 eV. DD-RSH-CAM wasn't run in that cell, and its energies at those charges are given the same changes. Any other charge takes the change of the nearest one that was repeated.", "It isn't known whether the defect can turn negative.", "Counting from the valence-band top, the study from r²SCAN+rVV10's energies, in HSE06's gap of 1.4 eV, has (+2/+1) at 0.24 eV; (+1/0) not settled.", "At a charge of +2, with three unpaired electrons and 91% of the atoms' spin on one Co, it has 4 P at 2.47 to 2.55 Å. At a charge of +1, with two unpaired electrons and 96% of the atoms' spin on one Co, it has 4 P at 2.47 to 2.63 Å and 3 In at 2.94 to 2.97 Å.", "In DD-RSH-CAM some of the charge is in a band at a charge of +3, so that state is left out.", "The defect's own relaxation in DD-RSH-CAM gained 0.08 eV at +2, 0.22 eV at +1, 0.27 eV at 0 and 2.11 eV at −1.", "The atoms then move, by 2.5 amu^½ Å in mass-weighted distance, and give 0.32 eV to phonons, so the emission peaks at 0.89 eV. Of that relaxation, 0.09 eV is the correction for the cell's size, mostly for the ions' polarisation beyond it. The motion and its forces are only those within the cell. By the forces that set off that motion, the phonons' mean energy is 26 meV, and so the Huang–Rhys factor is 12. That makes the band 0.21 eV wide at half its height in the cold, and 0.31 eV at 300 K. The two states' parabolas cross 0.62 eV up, which is the classical barrier to capture without light. Any error in DD-RSH-CAM's gap passes into these energies. Stiff modes rule the phonons' mean energy, so the Huang–Rhys factor is a lower bound. This isn't the light of a transition within Co's own d or f shells, which wasn't calculated. This hybrid's light, as it's calculated here, wasn't checked against measurement. This capture's relaxation rests on one k-point in the first supercell, and has no usable check on more. ", "Where Co has a partly filled d or f shell, its levels are less sure, since its starting structures and spins come from semilocal functionals, and a hybrid too can misplace such a shell.", "These further numbers aren't settled. By DD-RSH-CAM's own states, at +3, +2, +1, 0 and −1, (+1/0) lies 1.04 eV inside the conduction band."]}, "run_times": ["HSE06 single point, with a search for lower states, in our DFT code (54 atoms): 11 s on one H200.", "HSE06 relaxation, with a search for lower states, in our DFT code (54 atoms): 13 s on one H200.", "HSE06 band edges of the host in our DFT code (2 atoms): 5 s on 16 vCPUs (AMD EPYC).", "HSE06 relaxation, with a search for lower states, in our DFT code, 7 runs (55 atoms): 1,184 to 3,379 s each on 8 vCPUs (AMD EPYC, Intel Xeon).", "DD-RSH-CAM single point, with a search for lower states, in our DFT code (54 atoms): 21 s on one H200.", "DD-RSH-CAM relaxation, with a search for lower states, in our DFT code (54 atoms): 11 s on one H200.", "DD-RSH-CAM band edges of the host in our DFT code (2 atoms): 7 s on 16 vCPUs (AMD EPYC).", "DD-RSH-CAM relaxation, with a search for lower states, in our DFT code, 6 runs (55 atoms): 5,913 to 32,277 s each on 8 vCPUs (AMD EPYC, Intel Xeon).", "HSE06 single point, with a search for lower states, in our DFT code (55 atoms): 2,898 s on 8 vCPUs (Intel Xeon).", "DD-RSH-CAM single point, with a search for lower states, in our DFT code (55 atoms): 3,038 s on 8 vCPUs (AMD EPYC).", "HSE06 single point of a reference in our DFT code (2 atoms): 239 s on 8 vCPUs (AMD EPYC).", "r²SCAN+rVV10 single point, with a search for lower states, in our DFT code, 3 runs (54 to 55 atoms): 47 to 326 s each on 8 vCPUs (AMD EPYC).", "r²SCAN+rVV10 single point of a reference in our DFT code (2 atoms): 22 s on 8 vCPUs (AMD EPYC)."]}